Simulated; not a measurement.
{"formula": "Ba2PdZn6", "space_group": "P-3m1", "property": "relaxed structure and formation energy", "method": {"name": "r²SCAN", "program": "dft", "known_error": "On alloys and other crystals with few anions or none in our tests, it missed measured formation enthalpies by 0.05 eV per atom and volumes by 1.5% on average. Its competing phases and elements may have used any of our builds. Put on one zero, their energies agreed within 0.13 meV per atom in nine of ten, but about one magnetic run in fifty ended in another state."}, "notes": ["A learned potential took the relaxation's first steps, and DFT finished it. No distortion of lower symmetry was looked for, except any that an order of spins or orbitals brings, so the crystal may be unstable against one.", "The hull is built from a list of measured and predicted phases of these elements, in the same method. Most of those were relaxed by a learned potential and then loosely by DFT, which in a few left the potential's cell as it was.", "In our tests the cohesive energies of 22 transition metals missed by 0.4 eV per atom on average, and a compound carries its elements' errors in proportion.", "The states at the Fermi level are averaged over about 0.1 eV.", "The formation energy is relative to bcc Ba, fcc Pd (ferromagnetic in r²SCAN, unlike the real metal; the moments lower that metal by about 10 meV per Pd atom) and hcp Zn.", "Our list of phases has no other structure of this formula, so none was compared."], "structure": {"cell": {"a": 6.405, "c": 5.871}, "sites": [["Ba", "2d", "1/3", "2/3", 0.1716], ["Pd", "1a", 0, 0, 0], ["Zn", "6i", 0.1529, 0.8471, 0.6682]], "relaxed_in": "r²SCAN", "before_relaxation": {"source": "a calculated one from the Alexandria database", "space_group": "P-3m1", "cell": {"a": 6.497, "c": 5.817}, "sites": [["Ba", "2d", "1/3", "2/3", 0.1716], ["Pd", "1a", 0, 0, 0], ["Zn", "6i", 0.1594, 0.8406, 0.6693]]}}, "values": {"formation_energy_eV_per_atom": -0.222, "energy_above_hull_meV_per_atom": 133, "cohesive_energy_eV_per_atom": 2.11, "band_gap_eV": 0.0, "states_at_fermi_level_per_eV_per_atom": 0.54, "unenhanced_sommerfeld_coefficient_mJ_per_K2_per_mol_of_atoms": 1.28, "density_g_per_cm3": 6.16, "volume_Å3_per_atom": 23.18, "magnetic_order": "none", "dimensions_of_bonding": 3, "is_polar": false, "nearest_neighbours_Å": {"Pd–Zn": 2.58, "Ba–Zn": 3.34}, "neighbours": {"Ba": "12 Zn (6 at 3.34, 3 at 3.54 and 3 at 3.57 Å)", "Pd": "6 Zn at 2.58 Å", "Zn": "1 Pd at 2.58 Å, 4 Zn (2 at 2.60 and 2 at 2.94 Å) and 4 Ba (2 at 3.34, 1 at 3.54 and 1 at 3.57 Å) [2 more Zn at 3.47 Å]"}, "shortest_distances_of_other_pairs_Å": {"Ba–Pd": 3.83}, "lowest_mixture_of_other_formulas": [{"formula": "BaZn5", "space_group": "Cmcm", "share_of_atoms": 0.667, "formation_energy_eV_per_atom": -0.26, "structure_is_from": "the Materials Project"}, {"formula": "BaPdZn", "space_group": "P6_3/mmc", "share_of_atoms": 0.333, "formation_energy_eV_per_atom": -0.546, "structure_is_from": "OQMD"}], "energy_above_that_mixture_meV_per_atom": 133}, "notes_on_the_results": {"notes": ["No lower state came from starting with parallel spins."]}, "run_times": {"relaxation_and_ground_state": ["The learned potential PET-MAD, first guess at the structure, which DFT may not use (9 atoms): 10 s on 4 vCPUs (Intel Xeon).", "r²SCAN single point, 5 runs (9 atoms): from 10 s (180 k-points, light settings) to 21 s (486 k-points) on 4 vCPUs (Intel Xeon), summing to 77 s.", "r²SCAN relaxation (9 atoms, 180 k-points, 5 steps): 6 s on 16 vCPUs (AMD EPYC).", "r²SCAN single point with band energies (9 atoms, 252 k-points, bands at 147 k-points): 10 s on 16 vCPUs (AMD EPYC).", "Together these used 10 vCPU-minutes."]}}